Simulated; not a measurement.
{"formula": "Rb6Zn2O5", "space_group": "C2/m", "property": "relaxed structure and formation energy", "method": {"name": "r²SCAN", "program": "dft", "known_error": "On oxides and halides in our tests, it missed measured formation enthalpies by 0.07 eV per atom and volumes by 1% on average. Its competing phases and elements may have used any of our builds. Put on one zero, their energies agreed within 0.13 meV per atom in nine of ten, but about one magnetic run in fifty ended in another state."}, "notes": ["A learned potential took the relaxation's first steps, and DFT finished it. No distortion of lower symmetry was looked for, except any that an order of spins or orbitals brings, so the crystal may be unstable against one.", "The hull is built from a list of measured and predicted phases of these elements, in the same method. Most of those were relaxed by a learned potential and then loosely by DFT, which in a few left the potential's cell as it was.", "A label such as Rb1 counts that element's sites, in the structure's order.", "The formation energy is relative to bcc Rb, hcp Zn and O₂ molecules.", "The gap of an oxide of Zn, Cd, In or tetravalent Sn in r²SCAN is often half the real one."], "structure": {"cell": {"a": 6.963, "b": 12.138, "c": 6.846, "beta": 90.44}, "sites": [["Rb", "4g", 0, 0.2317, 0], ["Rb", "4h", 0, 0.2181, 0.5], ["Rb", "4i", 0.3458, 0, 0.6888], ["Zn", "4i", 0.2061, 0, 0.1877], ["O", "2a", 0, 0, 0], ["O", "8j", 0.1931, 0.3657, 0.7247]], "relaxed_in": "r²SCAN", "before_relaxation": {"source": "a calculated one, made by putting other elements into a structure from the Materials Project or the Crystallography Open Database and relaxing it with the learned potential PET-OMat", "space_group": "C2/m", "cell": {"a": 7.094, "b": 12.295, "c": 6.985, "beta": 90.11}, "sites": [["Rb", "4g", 0, 0.2313, 0], ["Rb", "4h", 0, 0.2196, 0.5], ["Rb", "4i", 0.3504, 0, 0.6941], ["Zn", "4i", 0.2039, 0, 0.1892], ["O", "2a", 0, 0, 0], ["O", "8j", 0.1951, 0.3651, 0.7253]]}}, "values": {"formation_energy_eV_per_atom": -1.361, "energy_above_hull_meV_per_atom": 8, "cohesive_energy_eV_per_atom": 3.03, "band_gap_eV": 1.84, "gap_is_direct": false, "least_direct_gap_eV": 1.93, "density_g_per_cm3": 4.15, "volume_Å3_per_atom": 22.25, "magnetic_order": "none", "dimensions_of_bonding": 3, "is_polar": false, "nearest_neighbours_Å": {"Zn–O": 1.87, "Rb–O": 2.71}, "neighbours": {"Rb1": "5 O (1 at 2.81, 2 at 2.84 and 2 at 3.07 Å)", "Rb2": "4 O (2 at 2.71 and 2 at 2.83 Å) [RbO₄, with angles of 97, 100, 108 and 138°]", "Rb3": "5 O (2 at 2.93, 1 at 3.23 and 2 at 3.28 Å) and 1 Zn at 3.23 Å", "Zn": "3 O (2 at 1.87 and 1 at 1.92 Å) [ZnO₃ trigonal plane]", "O1": "2 Zn at 1.92 Å (180° apart) and 4 Rb (2 at 2.81 and 2 at 3.23 Å)", "O2": "1 Zn at 1.87 Å and 6 Rb at 2.71 to 3.28 Å"}, "shortest_distances_of_other_pairs_Å": {"Rb–Rb": 3.37, "Zn–Zn": 3.84}, "lowest_mixture_of_other_formulas": [{"formula": "Rb4ZnO3", "space_group": "P-1", "share_of_atoms": 0.615, "formation_energy_eV_per_atom": -1.332, "structure_is_from": "our own calculations"}, {"formula": "Rb2ZnO2", "space_group": "P2_1/c", "share_of_atoms": 0.385, "formation_energy_eV_per_atom": -1.429, "structure_is_from": "the Materials Project"}], "energy_above_that_mixture_meV_per_atom": 8}, "notes_on_the_results": {"notes": ["Through its 3 O, Zn shares a corner with 1 Zn (Zn–O–Zn 180°). That count leaves out Rb.", "Another structure of this formula, one from OQMD in space group Cm, is level with the crystal, and has nearly the same volume.", "No moments survive from a start with parallel spins.", "The band gap is indirect, from the zone-boundary point k = (0, 1, 0) to Γ. The least direct gap lies at Γ. Here k is in the reciprocal axes of the conventional cell."]}, "run_times": {"relaxation_and_ground_state": ["r²SCAN single point, 2 runs (13 atoms): 21 s (32 k-points, spin-polarised) and 25 s (128 k-points) on 4 vCPUs (Intel Xeon).", "r²SCAN relaxation (13 atoms, 32 k-points, 4 steps): 17 s on 4 vCPUs (Intel Xeon).", "r²SCAN single point with band energies (13 atoms, 32 k-points, bands at 76 k-points): 12 s on 16 vCPUs (Intel Xeon).", "r²SCAN single point with band energies (13 atoms, 32 k-points, bands at 10 k-points): 14 s on 4 vCPUs (Intel Xeon).", "Together these used 8.3 vCPU-minutes."]}}